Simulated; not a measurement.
{"series": "Core levels after adsorption of MeOH on α-Al₂O₃(0001)", "what_changes": "how the surface is ended", "about": "These values are gathered from the members' own records, and the series may have further members that aren't given here. A pair of members is compared in the methods that have both. The methods disagree on it if two put it in opposite orders, each by more than any stated margin, and it's otherwise too close to tell if one is within that margin. Signs are counted likewise. A percentage is null where the mean size is within the margin. Agreement between methods doesn't show that they're right.", "quantities": [{"quantity": "O 1s binding energy from the clean face's vacuum level, in eV", "methods_and_checks": ["Plane-wave PAW DFT in VASP 6.6.1, as the difference of total energies with and without a core hole, corrected on a surface for the hole's periodic images. Each functional takes the same structure, which r²SCAN+rVV10 in our DFT code relaxed, mostly from a learned potential's proposal. Each element's binding energies are tied to one measured line, so the functionals' agreement on their size shows little, and it's their changes between members that test them. The runs have a frozen core, and on our test molecules r²SCAN's 2p shifts of Al, Si, P and S were on average 6 to 7% larger than all-electron PySCF's, by up to 0.6 eV, and some metals' were off by as large a share or more. A small shift whose initial- and final-state parts nearly cancel can be off by a larger one. A member with unlike atoms of an element gives the sort that its note names. Unless the quantity names an element, that atom can be of another element from one member to the next, as the one that binds comes first. Outside metals each face has its own zero, its vacuum level, so a change of binding energy between faces includes that of their potentials, and spectra wouldn't show it as it stands. Members can differ in their site and coverage, and their own records have the known errors."], "members": [{"member": "bare α-Al₂O₃(0001)", "note": "1s of O in MeOH, bonded to H and C, and to Al of the surface", "r²SCAN": 540.32, "HSE06": 540.32, "PBEsol": 540.31}, {"member": "hydroxylated α-Al₂O₃(0001), with 15.3 bridging OH per nm²", "note": "1s of O in MeOH (which has no bond to the surface), bonded to H and C", "r²SCAN": 536.86, "HSE06": 536.84, "PBEsol": 536.9}, {"member": "hydroxylated α-Al₂O₃(0001), with 5.1 terminal OH and 5.1 bridging OH per nm²", "note": "1s of O in MeOH, bonded to H and C, and to Al of the surface", "r²SCAN": 540.14, "HSE06": 540.18, "PBEsol": 540.03}], "agreement": {"margin": 0.1, "all methods": {"on_each_member's_sign": {"agree": 3, "disagree": 0}, "on_each_pair's_order": {"agree": 3, "disagree": 0}}, "HSE06 against r²SCAN": {"on_each_member's_sign": {"agree": 3, "disagree": 0}, "on_each_pair's_order": {"agree": 3, "disagree": 0}, "mean_difference": 0.00667, "mean_absolute_difference_as_percent_of_the_mean_size": 0.0, "mean_absolute_difference_in_changes_between_members_as_percent_of_their_mean_size": 1.7}, "PBEsol against r²SCAN": {"on_each_member's_sign": {"agree": 3, "disagree": 0}, "on_each_pair's_order": {"agree": 3, "disagree": 0}, "mean_difference": -0.0267, "mean_absolute_difference_as_percent_of_the_mean_size": 0.0, "mean_absolute_difference_in_changes_between_members_as_percent_of_their_mean_size": 4.3}}}, {"quantity": "shift from free MeOH's O bonded to H and C, in eV", "methods_and_checks": ["Plane-wave PAW DFT in VASP 6.6.1, as the difference of total energies with and without a core hole, corrected on a surface for the hole's periodic images. Each functional takes the same structure, which r²SCAN+rVV10 in our DFT code relaxed, mostly from a learned potential's proposal. Each element's binding energies are tied to one measured line, so the functionals' agreement on their size shows little, and it's their changes between members that test them. The runs have a frozen core, and on our test molecules r²SCAN's 2p shifts of Al, Si, P and S were on average 6 to 7% larger than all-electron PySCF's, by up to 0.6 eV, and some metals' were off by as large a share or more. A small shift whose initial- and final-state parts nearly cancel can be off by a larger one. A member with unlike atoms of an element gives the sort that its note names. Unless the quantity names an element, that atom can be of another element from one member to the next, as the one that binds comes first. Outside metals each face has its own zero, its vacuum level, so a change of binding energy between faces includes that of their potentials, and spectra wouldn't show it as it stands. Members can differ in their site and coverage, and their own records have the known errors."], "members": [{"member": "bare α-Al₂O₃(0001)", "note": "1s of O in MeOH, bonded to H and C, and to Al of the surface; counted from free MeOH's O bonded to H and C", "r²SCAN": 1.22, "HSE06": 1.22, "PBEsol": 1.13}, {"member": "hydroxylated α-Al₂O₃(0001), with 15.3 bridging OH per nm²", "note": "1s of O in MeOH (which has no bond to the surface), bonded to H and C; counted from free MeOH's O bonded to H and C", "r²SCAN": -2.25, "HSE06": -2.26, "PBEsol": -2.28}, {"member": "hydroxylated α-Al₂O₃(0001), with 5.1 terminal OH and 5.1 bridging OH per nm²", "note": "1s of O in MeOH, bonded to H and C, and to Al of the surface; counted from free MeOH's O bonded to H and C", "r²SCAN": 1.04, "HSE06": 1.08, "PBEsol": 0.85}], "agreement": {"margin": 0.1, "all methods": {"on_each_member's_sign": {"agree": 3, "disagree": 0}, "on_each_pair's_order": {"agree": 3, "disagree": 0}}, "HSE06 against r²SCAN": {"on_each_member's_sign": {"agree": 3, "disagree": 0}, "on_each_pair's_order": {"agree": 3, "disagree": 0}, "mean_difference": 0.01, "mean_absolute_difference_as_percent_of_the_mean_size": 1.1, "mean_absolute_difference_in_changes_between_members_as_percent_of_their_mean_size": 1.4}, "PBEsol against r²SCAN": {"on_each_member's_sign": {"agree": 3, "disagree": 0}, "on_each_pair's_order": {"agree": 3, "disagree": 0}, "mean_difference": -0.103, "mean_absolute_difference_as_percent_of_the_mean_size": 6.9, "mean_absolute_difference_in_changes_between_members_as_percent_of_their_mean_size": 4.6}}}, {"quantity": "C 1s binding energy from the clean face's vacuum level, in eV", "methods_and_checks": ["Plane-wave PAW DFT in VASP 6.6.1, as the difference of total energies with and without a core hole, corrected on a surface for the hole's periodic images. Each functional takes the same structure, which r²SCAN+rVV10 in our DFT code relaxed, mostly from a learned potential's proposal. Each element's binding energies are tied to one measured line, so the functionals' agreement on their size shows little, and it's their changes between members that test them. The runs have a frozen core, and on our test molecules r²SCAN's 2p shifts of Al, Si, P and S were on average 6 to 7% larger than all-electron PySCF's, by up to 0.6 eV, and some metals' were off by as large a share or more. A small shift whose initial- and final-state parts nearly cancel can be off by a larger one. A member with unlike atoms of an element gives the sort that its note names. Unless the quantity names an element, that atom can be of another element from one member to the next, as the one that binds comes first. Outside metals each face has its own zero, its vacuum level, so a change of binding energy between faces includes that of their potentials, and spectra wouldn't show it as it stands. Members can differ in their site and coverage, and their own records have the known errors."], "members": [{"member": "bare α-Al₂O₃(0001)", "note": "1s of C in MeOH, bonded to 3 H and O", "r²SCAN": 292.76, "HSE06": 292.82, "PBEsol": 292.64}, {"member": "hydroxylated α-Al₂O₃(0001), with 15.3 bridging OH per nm²", "note": "1s of C in MeOH (which has no bond to the surface), bonded to 3 H and O", "r²SCAN": 291.06, "HSE06": 291.08, "PBEsol": 290.99}, {"member": "hydroxylated α-Al₂O₃(0001), with 5.1 terminal OH and 5.1 bridging OH per nm²", "note": "1s of C in MeOH, bonded to 3 H and O", "r²SCAN": 293.03, "HSE06": 293.12, "PBEsol": 292.84}], "agreement": {"margin": 0.1, "all methods": {"on_each_member's_sign": {"agree": 3, "disagree": 0}, "on_each_pair's_order": {"agree": 3, "disagree": 0}}, "HSE06 against r²SCAN": {"on_each_member's_sign": {"agree": 3, "disagree": 0}, "on_each_pair's_order": {"agree": 3, "disagree": 0}, "mean_difference": 0.0567, "mean_absolute_difference_as_percent_of_the_mean_size": 0.0, "mean_absolute_difference_in_changes_between_members_as_percent_of_their_mean_size": 3.6}, "PBEsol against r²SCAN": {"on_each_member's_sign": {"agree": 3, "disagree": 0}, "on_each_pair's_order": {"agree": 3, "disagree": 0}, "mean_difference": -0.127, "mean_absolute_difference_as_percent_of_the_mean_size": 0.0, "mean_absolute_difference_in_changes_between_members_as_percent_of_their_mean_size": 6.1}}}, {"quantity": "shift from free MeOH's C bonded to 3 H and O, in eV", "methods_and_checks": ["Plane-wave PAW DFT in VASP 6.6.1, as the difference of total energies with and without a core hole, corrected on a surface for the hole's periodic images. Each functional takes the same structure, which r²SCAN+rVV10 in our DFT code relaxed, mostly from a learned potential's proposal. Each element's binding energies are tied to one measured line, so the functionals' agreement on their size shows little, and it's their changes between members that test them. The runs have a frozen core, and on our test molecules r²SCAN's 2p shifts of Al, Si, P and S were on average 6 to 7% larger than all-electron PySCF's, by up to 0.6 eV, and some metals' were off by as large a share or more. A small shift whose initial- and final-state parts nearly cancel can be off by a larger one. A member with unlike atoms of an element gives the sort that its note names. Unless the quantity names an element, that atom can be of another element from one member to the next, as the one that binds comes first. Outside metals each face has its own zero, its vacuum level, so a change of binding energy between faces includes that of their potentials, and spectra wouldn't show it as it stands. Members can differ in their site and coverage, and their own records have the known errors."], "members": [{"member": "bare α-Al₂O₃(0001)", "note": "1s of C in MeOH, bonded to 3 H and O; counted from free MeOH's C bonded to 3 H and O", "r²SCAN": 0.26, "HSE06": 0.3, "PBEsol": 0.16}, {"member": "hydroxylated α-Al₂O₃(0001), with 15.3 bridging OH per nm²", "note": "1s of C in MeOH (which has no bond to the surface), bonded to 3 H and O; counted from free MeOH's C bonded to 3 H and O", "r²SCAN": -1.44, "HSE06": -1.44, "PBEsol": -1.49}, {"member": "hydroxylated α-Al₂O₃(0001), with 5.1 terminal OH and 5.1 bridging OH per nm²", "note": "1s of C in MeOH, bonded to 3 H and O; counted from free MeOH's C bonded to 3 H and O", "r²SCAN": 0.53, "HSE06": 0.6, "PBEsol": 0.36}], "agreement": {"margin": 0.1, "all methods": {"on_each_member's_sign": {"agree": 3, "disagree": 0}, "on_each_pair's_order": {"agree": 3, "disagree": 0}}, "HSE06 against r²SCAN": {"on_each_member's_sign": {"agree": 3, "disagree": 0}, "on_each_pair's_order": {"agree": 3, "disagree": 0}, "mean_difference": 0.0367, "mean_absolute_difference_as_percent_of_the_mean_size": 4.9, "mean_absolute_difference_in_changes_between_members_as_percent_of_their_mean_size": 3.6}, "PBEsol against r²SCAN": {"on_each_member's_sign": {"agree": 3, "disagree": 0}, "on_each_pair's_order": {"agree": 3, "disagree": 0}, "mean_difference": -0.107, "mean_absolute_difference_as_percent_of_the_mean_size": 14.3, "mean_absolute_difference_in_changes_between_members_as_percent_of_their_mean_size": 6.1}}}, {"quantity": "shift from the substrate's own line, of a surface atom that the species has changed, in eV", "methods_and_checks": ["Plane-wave PAW DFT in VASP 6.6.1, as the difference of total energies with and without a core hole, corrected on a surface for the hole's periodic images. Each functional takes the same structure, which r²SCAN+rVV10 in our DFT code relaxed, mostly from a learned potential's proposal. Each element's binding energies are tied to one measured line, so the functionals' agreement on their size shows little, and it's their changes between members that test them. The runs have a frozen core, and on our test molecules r²SCAN's 2p shifts of Al, Si, P and S were on average 6 to 7% larger than all-electron PySCF's, by up to 0.6 eV, and some metals' were off by as large a share or more. A small shift whose initial- and final-state parts nearly cancel can be off by a larger one. A member with unlike atoms of an element gives the sort that its note names. Unless the quantity names an element, that atom can be of another element from one member to the next, as the one that binds comes first. Outside metals each face has its own zero, its vacuum level, so a change of binding energy between faces includes that of their potentials, and spectra wouldn't show it as it stands. Members can differ in their site and coverage, and their own records have the known errors."], "members": [{"member": "bare α-Al₂O₃(0001)", "note": "2p3/2 of surface Al bonded to 3 O, and to O of the species", "r²SCAN": -0.06, "HSE06": -0.01, "PBEsol": 0.05}, {"member": "hydroxylated α-Al₂O₃(0001), with 5.1 terminal OH and 5.1 bridging OH per nm²", "note": "2p3/2 of surface Al bonded to 4 O, and to O of the species", "r²SCAN": 0.72, "HSE06": 0.77, "PBEsol": 0.74}], "agreement": {"margin": 0.1, "all methods": {"on_each_member's_sign": {"agree": 1, "disagree": 0, "too_close_to_tell": 1}, "on_each_pair's_order": {"agree": 1, "disagree": 0}}, "HSE06 against r²SCAN": {"on_each_member's_sign": {"agree": 1, "disagree": 0, "too_close_to_tell": 1}, "on_each_pair's_order": {"agree": 1, "disagree": 0}, "mean_difference": 0.05, "mean_absolute_difference_as_percent_of_the_mean_size": 12.8, "mean_absolute_difference_in_changes_between_members_as_percent_of_their_mean_size": 0.0}, "PBEsol against r²SCAN": {"on_each_member's_sign": {"agree": 1, "disagree": 0, "too_close_to_tell": 1}, "on_each_pair's_order": {"agree": 1, "disagree": 0}, "mean_difference": 0.065, "mean_absolute_difference_as_percent_of_the_mean_size": 16.7, "mean_absolute_difference_in_changes_between_members_as_percent_of_their_mean_size": 11.5}}}]}